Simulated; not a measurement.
{"material": "AlN with Dy on 33.3% of the cation sites, stress-free", "series": ["AlN with 16 X on cation sites, in a cell of 48 formula units, stress-free: the element X changes", "AlN with n Dy on cation sites, in a cell of 48 formula units, stress-free: the number n changes"], "method": "Plane-wave PAW DFT in our DFT code, with static nuclei, in a neutral periodic cell of 48 formula units, Al32Dy16N48. Structures were searched with the learned potential PET-MAD, which also proposed the steps, and relaxed on r²SCAN+rVV10's forces at the k-point (¼, ¼, ¼). Values in r²SCAN, PBEsol and LDA are each relaxed again in that functional, on its own lattice, and HSE06's are single points on the r²SCAN+rVV10 structures. Energies, gaps and charges are taken on four k-points that include Γ, after a search for lower electronic states, which also tries spin in the main method, and in the others if the gap is narrow. A gap is between the last filled and the first empty level there, a defect's included. The smooth cutoff is centred at 570 eV, or 510 eV in HSE06. The cell's size and c/a are free, and it keeps its hexagonal shape. The cations are in one fixed quasi-random arrangement. The 4f shell of Dy is held in the core. Coordinations are Hoppe's effective ones, with their weighted bond lengths. The dopants' and vacancies' sites aren't searched again in the reversed state, so it can differ in energy. Uniform reversal is a climbing elastic band on which the columns of atoms along c are held in step. The atoms are otherwise free. A barrier is its top over the starting state. That top wasn't tested for a second unstable direction, so a lower way may lie beside it. The polarisation is half the charge that a reversal moves along c, by Berry phases. Those phases, and the images' and the reversed state's energies, are at (¼, ¼, ¼). The steepest slope is the field along c at which the band's own path would run downhill throughout. Nothing is relaxed in a field, so it only estimates the intrinsic coercive field. Real films switch by nuclei and moving walls, at lower fields. The free path holds no atoms, and its barrier depends on the cell's size. It was searched with PET-MAD, on which its way between the saddles rests. The other methods have only the saddle that is highest in the main one.", "known_errors": ["The checks against measurements give mean differences, for r²SCAN+rVV10 unless another method is named. Our marks were set beforehand. A value's is in brackets, and changes between compositions or stresses have to be within 50% of their size, with 80% going the right way.", "The polarisation, against the remanent one of AlScN, AlBN, AlYN, AlGdN, GaScN and ZnMgO films: 7% off on 15 values (mark 10%); the changes are 37% off; 6 of 6 go the right way. This met our marks.", "The steepest slope of a uniform reversal's energy against its polarisation, in stress-free cells, against alloy films' coercive fields: 4.0 times as large on 9 values (mark 50%). This missed our marks. In clamped AlScN it's 6 times. Films switch by nuclei and moving walls.", "That slope's relative changes, against those of coercive fields: the changes are 39% off; 12 of 14 go the right way. This met our marks.", "Barriers have no measured values. Other dopants weren't checked, nor the effects of vacancies.", "VASP's r²SCAN+rVV10 differs by 1% on 6 barriers (of 228 meV per formula unit on average).", "In undoped crystals, on 24 barriers (of 409 meV per formula unit on average), the differences from the RPA are 3% for r²SCAN+rVV10, 4% for r²SCAN, 8% for PBEsol, 4% for LDA and 2% for HSE06.", "The free path is searched twice, the second time harder, and the lower sound one is kept. ", "Our DFT code warns that the Berry phases' mesh is coarse, but 2×2×4 k-points changed 7 polarisations by 0.2% at most.", "Another quasi-random arrangement of the dopants changed 12 uniform barriers by 4% on average, and 19 meV per formula unit at most."], "doubts": ["Some of these results are doubtful; see the notes after them."], "starting_state": {"r²SCAN+rVV10": {"a_A": 3.341, "c_A": 5.191, "c_over_a": 1.554, "mean_u": 0.391, "least_and_most_buckling_of_a_column_A": [0.27, 0.75], "volume_per_cation_site_A3": 25.09, "by_element": {"Al": {"coordination": 3.9, "bond_A": 1.922, "bader_charge_e": 2.48}, "Dy": {"coordination": 4.0, "bond_A": 2.232, "bader_charge_e": 1.86}, "N": {"coordination": 3.4, "bond_A": 1.966, "bader_charge_e": -2.28}}}, "gap_eV": {"r²SCAN+rVV10": 3.14, "HSE06": 3.86}}, "uniform_reversal": {"by the layered hexagonal structure": {"motion": "Each buckled layer flattens, and buckles the other way.", "barrier_meV_per_formula_unit": {"r²SCAN+rVV10": 225.9, "r²SCAN": 232.1, "PBEsol": 184.3, "LDA": 186.3, "HSE06": 221.6}, "polarisation_uC_per_cm2": {"r²SCAN+rVV10": 107.8, "r²SCAN": 107.7, "PBEsol": 106.5, "LDA": 108.0}, "steepest_slope_as_a_field_there_and_back_MV_per_cm": {"r²SCAN+rVV10": [24.7, 26.7], "r²SCAN": [24.9, 27.0], "PBEsol": [20.7, 22.2], "LDA": [21.3, 22.7]}, "reversed_state's_energy_meV_per_formula_unit": {"r²SCAN+rVV10": 2.0, "r²SCAN": 2.1, "PBEsol": 1.9, "LDA": 1.9}, "r²SCAN+rVV10": {"anions'_mean_travel_against_the_cations_A": 1.129, "effective_charge_of_an_anion_over_that_travel_e": -2.99, "images": {"charge_switched_uC_per_cm2": [0.0, 6.0, 14.5, 27.8, 48.4, 77.4, 111.5, 142.9, 169.5, 188.9, 201.3, 209.6, 215.5], "energy_meV_per_formula_unit": [0.0, 10.0, 41.5, 90.8, 150.3, 203.3, 225.4, 205.4, 154.5, 94.6, 43.8, 12.0, 2.0], "largest_force_left_eV_per_A": 0.07}}, "top": {"r²SCAN+rVV10": {"a_A": 3.517, "c_A": 4.585, "c_over_a": 1.304, "mean_u": 0.5033, "least_and_most_buckling_of_a_column_A": [-0.03, 0.03], "volume_per_cation_site_A3": 24.56, "by_element": {"Al": {"coordination": 4.0, "bond_A": 1.958, "bader_charge_e": 2.49}, "Dy": {"coordination": 4.7, "bond_A": 2.256, "bader_charge_e": 1.87}, "N": {"coordination": 3.7, "bond_A": 2.014, "bader_charge_e": -2.28}}}, "gap_eV": {"r²SCAN+rVV10": 1.71, "HSE06": 2.39}}}}, "lowest_free_path_found": {"search": "PET-MAD relaxed 10 paths, towards 1 reversed state. The one that was kept, by its r²SCAN+rVV10 top, began as the route by the layered hexagonal structure, taken by single columns. It has 13 high summits in PET-MAD, of which r²SCAN+rVV10 refined 2.", "barrier_meV_per_formula_unit": {"r²SCAN+rVV10": 31.7, "r²SCAN": 26.4, "PBEsol": 34.0, "LDA": 37.6, "HSE06": 21.9}, "PET-MAD": {"deepest_well_on_the_way_under_both_polar_states_meV_per_formula_unit": 11}, "r²SCAN+rVV10": {"barrier_eV_per_cell": 1.52, "barrier_over_the_lowest_uniform_one": 0.14, "columns_at_the_top": {"under a fifth of the way": 7, "on their way": 2, "over four fifths of the way": 15}}, "top": {"r²SCAN+rVV10": {"a_A": 3.331, "c_A": 5.331, "c_over_a": 1.6, "mean_u": 0.5404, "least_and_most_buckling_of_a_column_A": [-0.83, 0.77], "volume_per_cation_site_A3": 25.61, "by_element": {"Al": {"coordination": 3.9, "bond_A": 1.912, "bader_charge_e": 2.48}, "Dy": {"coordination": 4.1, "bond_A": 2.25, "bader_charge_e": 1.89}, "N": {"coordination": 3.3, "bond_A": 1.954, "bader_charge_e": -2.29}}}, "gap_eV": {"r²SCAN+rVV10": 2.91, "HSE06": 3.61}}}, "changes": {"from": "AlN, stress-free", "the barrier to uniform reversal by the layered hexagonal structure, in meV per formula unit": {"r²SCAN+rVV10": -0.3, "r²SCAN": -2.7, "PBEsol": -10.2, "LDA": -7.8, "HSE06": -2.0, "methods_agree_on_the_sign": "too close to tell"}, "the barrier on the lowest free path found, in meV per formula unit": {"r²SCAN+rVV10": -63.3, "r²SCAN": -65.0, "PBEsol": -58.5, "LDA": -58.4, "HSE06": -70.1, "methods_agree_on_the_sign": "yes"}, "the polarisation that reverses by the layered hexagonal structure, in μC/cm²": {"r²SCAN+rVV10": -27.2, "r²SCAN": -27.0, "PBEsol": -27.3, "LDA": -28.0, "methods_agree_on_the_sign": "yes"}}, "r²SCAN+rVV10_structure_at_the_top_by_the_layered_hexagonal_structure": {"cell_A": [[10.552, 0.0, 0.0], [0.0, 12.184, 0.0], [0.0, 0.0, 9.17]], "fractional_positions": {"Al": "0.9969 0.0243 0.9779; 0.1577 0.2479 0.9684; 0.9943 0.1616 0.2433; 0.9921 0.0097 0.4672; 0.1541 0.2483 0.4745; 0.9926 0.1696 0.7013; 0.1529 0.4101 0.7117; 0.9891 0.6746 0.2295; 0.1197 0.9180 0.2260; 0.9875 0.4995 0.4807; 0.9849 0.6708 0.7092; 0.1520 0.9268 0.7181; 0.3334 0.1713 0.2288; 0.5065 0.4098 0.2335; 0.5094 0.2463 0.4657; 0.3389 0.4899 0.9708; 0.5094 0.7360 0.9464; 0.5204 0.9230 0.2273; 0.5151 0.7507 0.4942; 0.5148 0.9054 0.7176; 0.8381 0.2487 0.9619; 0.6772 0.1579 0.2510; 0.6737 0.9951 0.4833; 0.8341 0.2462 0.4802; 0.6776 0.1616 0.6978; 0.8331 0.4123 0.7074; 0.6645 0.4981 0.9644; 0.8345 0.9240 0.2462; 0.6748 0.4980 0.4790; 0.8308 0.7538 0.4821; 0.6781 0.6644 0.7101; 0.8428 0.9246 0.6999", "Dy": "0.1594 0.4074 0.2227; 0.9947 0.4953 0.9564; 0.1592 0.7621 0.9715; 0.1533 0.7557 0.4702; 0.3355 0.9943 0.9852; 0.5107 0.2490 0.9895; 0.3402 0.9978 0.4612; 0.3259 0.1685 0.7191; 0.5135 0.4119 0.7207; 0.3424 0.6713 0.2180; 0.3347 0.4874 0.4718; 0.3290 0.6678 0.7232; 0.6759 0.0025 0.9666; 0.8266 0.4071 0.2278; 0.8253 0.7639 0.9627; 0.6697 0.6696 0.2298", "N": "0.9787 0.0097 0.2386; 0.1587 0.2244 0.2375; 0.9947 0.1667 0.4785; 0.1390 0.4076 0.4786; 0.0016 0.0095 0.7107; 0.1397 0.2557 0.7113; 0.9973 0.1791 0.9704; 0.1800 0.4040 0.9632; 0.9916 0.5234 0.2345; 0.1403 0.7581 0.2222; 0.9751 0.6576 0.4911; 0.1443 0.9347 0.4377; 0.9950 0.4987 0.7087; 0.1371 0.7713 0.7199; 0.9915 0.6688 0.9546; 0.1402 0.9410 0.0110; 0.3833 0.0189 0.2245; 0.5094 0.2471 0.2418; 0.3321 0.1894 0.4658; 0.5245 0.4047 0.4695; 0.3221 0.9783 0.7221; 0.5231 0.2321 0.7131; 0.3135 0.1770 0.9853; 0.5056 0.4294 0.9788; 0.3492 0.4832 0.2184; 0.5067 0.7753 0.2289; 0.3525 0.6752 0.4747; 0.5266 0.9061 0.5009; 0.3141 0.4834 0.7270; 0.5227 0.7448 0.7159; 0.3503 0.6538 0.9697; 0.5095 0.8875 0.9489; 0.6753 0.9976 0.2440; 0.8354 0.2280 0.2440; 0.6700 0.1592 0.4717; 0.8322 0.4115 0.4834; 0.6800 0.0024 0.7087; 0.8322 0.2474 0.7015; 0.6937 0.1746 0.9803; 0.8104 0.4033 0.9557; 0.6506 0.4918 0.2366; 0.8494 0.7694 0.2419; 0.6725 0.6652 0.4835; 0.8382 0.9198 0.4828; 0.6914 0.5092 0.7092; 0.8296 0.7596 0.7071; 0.6563 0.6507 0.9588; 0.8601 0.9371 0.9682"}}, "notes_on_the_results": {"doubts": ["On the free path HSE06 has only a point at the r²SCAN+rVV10 top, and is much lower there. Its own top may lie elsewhere on that path and be higher."]}, "run_times": ["one route's r²SCAN+rVV10 relaxations and elastic bands in our DFT code, with starts and steps from PET-MAD (96 atoms): 1,586 s on 8 vCPUs (Intel Xeon).", "a search for paths with PET-MAD, and its r²SCAN+rVV10 saddles in our DFT code, 2 runs (96 atoms): 2,117 to 5,089 s each on 16 vCPUs (AMD EPYC).", "r²SCAN+rVV10 single points in our DFT code, with a search for lower electronic states and Bader charges (96 atoms): 889 s on 8 vCPUs (AMD EPYC).", "the phases, bands and saddle relaxed again in r²SCAN, in our DFT code, with steps from PET-MAD (96 atoms): 602 s on 8 vCPUs (Intel Xeon).", "r²SCAN single points in our DFT code, with a search for lower electronic states (96 atoms): 257 s on 8 vCPUs (AMD EPYC).", "the phases, bands and saddle relaxed again in PBEsol, in our DFT code, with steps from PET-MAD (96 atoms): 582 s on 8 vCPUs (Intel Xeon).", "PBEsol single points in our DFT code, with a search for lower electronic states (96 atoms): 229 s on 8 vCPUs (Intel Xeon).", "the phases, bands and saddle relaxed again in LDA, in our DFT code, with steps from PET-MAD (96 atoms): 352 s on 8 vCPUs (AMD EPYC).", "LDA single points in our DFT code, with a search for lower electronic states (96 atoms): 333 s on 8 vCPUs (Intel Xeon).", "HSE06 single points in our DFT code, with a search for lower electronic states (96 atoms): 1,179 s on 16 vCPUs (Intel Xeon).", "r²SCAN+rVV10 single points in our DFT code, with a search for lower electronic states and Berry phases (96 atoms): 284 s on 8 vCPUs (AMD EPYC).", "r²SCAN single points in our DFT code, with a search for lower electronic states and Berry phases (96 atoms): 402 s on 8 vCPUs (Intel Xeon).", "PBEsol single points in our DFT code, with a search for lower electronic states and Berry phases (96 atoms): 274 s on 8 vCPUs (Intel Xeon).", "LDA single points in our DFT code, with a search for lower electronic states and Berry phases (96 atoms): 394 s on 8 vCPUs (Intel Xeon)."]}